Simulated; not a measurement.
{"formula": "Pd2HfAl", "space_group": "Fm-3m", "property": "sound speeds, the Debye temperature, and rough estimates of the thermal conductivity", "method": {"name": "Christoffel's equation for sound, starting from the crystal as relaxed in vdW-DF2", "program": "VASP 6.6.1", "run_in": "vdW-DF2", "by_quantity": ["Debye temperature, longitudinal speed of sound, transverse speed of sound: vdW-DF2, from the elastic constants"], "in_general": "The elastic constants, from strained cells in the ground state's own method, give the speeds and the Debye temperature. Cahill's model gives the conductivity of a glass, and Slack's formula a rough one for the crystal, with no scattering calculated and the anharmonicity guessed from Poisson's ratio. In our test on 51 measured crystals, with r²SCAN's elastic constants, Slack's was typically off by a factor of 2.6, either way. The ground state's own program gives the stresses. Our own scripts fit the elastic constants to them, and apply the published formulas."}, "caution": "Some of these results are doubtful; see the notes after them.", "structure": {"cell": {"a": 6.566}, "sites": [["Pd", "8c", 0.25, 0.25, 0.25], ["Hf", "4a", 0, 0, 0], ["Al", "4b", 0.5, 0.5, 0.5]], "relaxed_in": "vdW-DF2", "starting_structure": "a calculated one from the Materials Project"}, "values": {"longitudinal_sound_speed_of_a_polycrystal_in_km/s": 3.86, "shear_sound_speed_of_a_polycrystal_in_km/s": 1.08, "Debye_mean_of_the_sound_speeds_in_km/s": 1.24, "highest_sound_speed_in_any_direction_in_km/s": 3.88, "lowest_sound_speed_in_any_direction_in_km/s": 1.04, "acoustic_impedance_of_a_polycrystal_in_MRayl": 37.8, "Debye_temperature_from_the_elastic_constants_in_K": 141, "least_lattice_thermal_conductivity_at_300_K_by_Cahill's_model_in_W/(m_K)": 0.47, "lattice_thermal_conductivity_at_300_K_by_Slack's_formula_in_W/(m_K)": null}, "notes_on_the_results": {"notes": ["Sound, from the elastic constants by VASP's vdW-DF2: in a polycrystal 3.86 km/s lengthwise and 1.08 in shear, from a bulk modulus of 131 GPa, a shear modulus of 11.5 GPa and a density of 9.81 g/cm³. Its acoustic impedance is 37.8 MRayl.", "The three waves' speeds in km/s are 3.88, 1.04 and 1.04 along a. Over all directions they range from 1.04 to 3.88.", "Debye temperature: 141 K, from a mean speed of 1.24 km/s, which is over the single crystal's directions and weights the slowest waves most.", "Cahill's model gives 0.47 W/(m K) at 300 K for the conductivity that its lattice would have as a glass, which is roughly the least that it could have.", "In vdW-DF2 it is a metal, whose electrons carry and scatter heat, so Slack's estimate is left out.", "A strain moves atoms by up to 0.07 Å, so a constant may depend on the strain's size."]}, "run_times": {"this_calculation": ["The learned potential PET-OMat, finite-difference Hessian to precondition DFT's relaxation, 3 runs (4 atoms): 1 to 7 s each on 4 vCPUs (Intel Xeon), summing to 15 s.", "VASP, vdW-DF2 relaxation in a fixed cell for the elastic constants, 3 runs (4 atoms, 16×16×16 k-mesh): from 62 s (1 step) to 17 min (6 steps) on 16 vCPUs, summing to 31 min.", "VASP, vdW-DF2 single point for the elastic constants (4 atoms, 16×16×16 k-mesh): 61 s on 16 vCPUs (AMD EPYC).", "Together these used 8.5 vCPU-hours."]}}